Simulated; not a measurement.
{"formula": "Ba10Sr6Ca", "space_group": "P-31m", "property": "relaxed structure and formation energy", "method": {"name": "r²SCAN", "program": "dft", "known_error": "On alloys and other crystals with few anions or none in our tests, it missed measured formation enthalpies by 0.05 eV per atom and volumes by 1.5% on average. Its competing phases and elements may have used any of our builds. Put on one zero, their energies agreed within 0.13 meV per atom in nine of ten, but about one magnetic run in fifty ended in another state."}, "notes": ["A learned potential took the relaxation's first steps, and DFT finished it. No distortion of lower symmetry was looked for, except any that an order of spins or orbitals brings, so the crystal may be unstable against one.", "The hull is built from a list of measured and predicted phases of these elements, in the same method. Most of those were relaxed by a learned potential and then loosely by DFT, which in a few left the potential's cell as it was.", "The states at the Fermi level are averaged over about 0.1 eV.", "A label such as Ba1 counts that element's sites, in the structure's order.", "The formation energy is relative to bcc Ba, fcc Sr (ferromagnetic in r²SCAN, unlike the real metal; the moments lower that metal by about 8 meV per Sr atom) and fcc Ca.", "Our list of phases has no other structure of this formula, so none was compared."], "caution": "Some of these results are doubtful; see the notes after them.", "values": {"formation_energy_eV_per_atom": 0.036, "energy_above_hull_meV_per_atom": 54, "cohesive_energy_eV_per_atom": 1.92, "band_gap_eV": 0.0, "states_at_fermi_level_per_eV_per_atom": 1.04, "unenhanced_sommerfeld_coefficient_mJ_per_K2_per_mol_of_atoms": 2.46, "density_g_per_cm3": 3.0, "volume_Å3_per_atom": 63.12, "magnetic_order": "antiferromagnetic", "kind_of_order_is_decided_in_this_method": false, "net_moment_μB_per_formula_unit": 0.0, "dimensions_of_bonding": 3, "is_polar": false, "nearest_neighbours_Å": {"Ba–Sr": 4.14, "Ba–Ba": 4.29, "Sr–Ca": 4.37}, "neighbours": {"Ba1": "6 Sr at 4.14 Å and 2 Ba at 4.29 Å", "Ba2": "8 Ba (2 at 4.29 and 6 at 4.44 Å) and 6 Sr at 4.92 Å", "Ba3": "5 Sr at 4.22 to 4.50 Å, 4 Ba (2 at 4.44 and 2 at 4.60 Å) and 1 Ca at 4.63 Å", "Sr": "9 Ba at 4.14 to 4.92 Å, 1 Ca at 4.37 Å and 3 Sr (1 at 4.53 and 2 at 4.94 Å)", "Ca": "6 Sr at 4.37 Å and 6 Ba at 4.63 Å"}, "lowest_mixture_of_other_formulas": [{"formula": "Ba13Sr2", "space_group": "P-1", "share_of_atoms": 0.481, "formation_energy_eV_per_atom": -0.022, "structure_is_from": "Alexandria"}, {"formula": "BaSr", "space_group": "C2/m", "share_of_atoms": 0.342, "formation_energy_eV_per_atom": -0.016, "structure_is_by_analogy": true}, {"formula": "Sr2Ca", "space_group": "P-3m1", "share_of_atoms": 0.176, "formation_energy_eV_per_atom": -0.01, "structure_is_from": "our own calculations"}], "energy_above_that_mixture_meV_per_atom": 54}, "structure": {"cell": {"a": 12.011, "c": 8.59}, "sites": [["Ba", "2c", "1/3", "2/3", 0], ["Ba", "2d", "1/3", "2/3", 0.5], ["Ba", "6k", 0.3014, 0, 0.3351], ["Sr", "6k", 0.3471, 0, 0.846], ["Ca", "1a", 0, 0, 0]], "relaxed_in": "r²SCAN", "before_relaxation": {"source": "a calculated one from the Alexandria database", "space_group": "P-31m", "cell": {"a": 11.841, "c": 8.515}, "sites": [["Ba", "2c", "1/3", "2/3", 0], ["Ba", "2d", "1/3", "2/3", 0.5], ["Ba", "6k", 0.3116, 0, 0.3395], ["Sr", "6k", 0.343, 0, 0.8482], ["Ca", "1a", 0, 0, 0]]}}, "notes_on_the_results": {"notes": ["The magnetic order is undecided, since the orders that were compared may have ended in different structures or states. DFT often gives a metal weak moments that the real one lacks, so this one's may not be real.", "In its magnetic order, a distortion strains the crystal by up to 2.7% and shifts atoms by up to 0.05 Å, which is averaged out in the structure that is given."]}, "run_times": {"relaxation_and_ground_state": ["The learned potential PET-MAD, first guess at the structure, which DFT may not use (17 atoms): 12 s on 4 vCPUs (AMD EPYC).", "r²SCAN single point, 2 runs (17 atoms): 18 s (36 k-points, light settings) and 51 s (12 k-points, spin-polarised) on 4 vCPUs (AMD EPYC).", "r²SCAN single point, 16 runs (spin-polarised, light settings): from 26 s (17 atoms, 36 k-points) to 6.5 min (34 atoms, 32 k-points) on 16 vCPUs, summing to 36 min.", "r²SCAN relaxation, 4 runs (spin-polarised): from 81 s (17 atoms, 96 k-points, 2 steps) to 4.5 min (34 atoms, 24 k-points, 7 steps) on 16 vCPUs (AMD EPYC), summing to 12 min.", "r²SCAN single point (34 atoms, 32 k-points, spin-polarised, light settings): 23 min on 16 vCPUs (AMD EPYC).", "r²SCAN single point with band energies (34 atoms, 48 k-points, bands at 55 k-points, spin-polarised): 4.4 min on 16 vCPUs (AMD EPYC).", "Together these used 20 vCPU-hours."]}}